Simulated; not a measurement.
{"what": "The least recoil energy that knocks Si(OH) off a surface, as in sputtering and in the ion step of plasma atomic layer etching", "surface": "amorphous SiO₂ with 1.4 free OH per nm²", "kick": "It's given to the group Si(OH), led by its Si, along the outward normal. All its atoms get the same velocity, whereas a real collision usually hits one. Of a recoil of the Si alone, only 62% would be the motion of the group as a whole, so its threshold could be quite different.", "series": "Other records change the material, its ending, the modifier, its coverage, the kicked atoms or the angle.", "method": "Born–Oppenheimer molecular dynamics in plane-wave PAW DFT, with r²SCAN in VASP, a cutoff of 400 eV and no dipole correction. It has Γ alone, Gaussian smearing of 0.08 eV, whose free energy it follows, and the PAW files H, O and Si.", "search": "The kicked atoms are given one common velocity, and the rest start still, at 0 K. Velocity Verlet moves them on VASP's forces, with no thermostat and a time step that keeps each move under about 0.1 Å. As bonds stretch, the electrons are solved again from spin-polarised starts, and a lower state is taken. A trial near the threshold then goes back to about where that state became the lower. The energy that it still gains is added to the outward motion of the kicked atoms and their ligands. A trial ends once the leading atom has turned back, or has come clear, with whatever it carries, by 2.5 Å more than the covalent radii's sum and at least 4 Å, or by 0.8 Å less once it's over the whole slab and pulled by under 0.2 eV/Å. One that does neither in 1.6 ps or 700 steps, or that nears the slab's next image, counts as not leaving. One that is clear counts as leaving if it has energy to spare. That is its kinetic energy along the normal, less the binding that remains and the numerical drift of the total energy, of which a hot molecule, or one with atoms that weren't kicked, is charged only its rise's share. The binding comes from the slab and the fragment calculated apart, each neutral and as it stands. Kicks are tried until one that takes it off and one that doesn't lie within 6%. That assumes that a stronger kick never does less, which can fail where the atom runs into others or can take them with it. Where that seemed likely, a weaker kick was tried too.", "limits": "This is one site and one direction, and counts only the first flight. What leaves is taken to be neutral, and the electrons stay in their lowest state that was found. Their total spin is free to change, which a real flight may be too quick for, and would then cost more. There are no vibrations, which would spread the threshold, and no spin–orbit coupling, which would lower it for a heavy open-shell atom. It isn't the ion energy at which sputtering begins, since an ion passes on only part of its energy, and that has to be turned outwards.", "check_against_measurements": "Three thresholds in r²SCAN were checked against electron-beam damage. A threshold's largest part is the energy to free an atom, which was checked by 24 elements' cohesive energies, without zero-point or spin–orbit terms. In r²SCAN those are a mean of 0.36 eV (6%) off, and the differences between elements 0.51 eV (25%), of which 94% have the right sign. The three thresholds meet the marks that were set beforehand, and those differences miss theirs, of 20%. Neither check has a surface of this sort, so it's unchecked.", "slab": "H₈O₅₈Si₂₉, over 145 Å². The slab was cut from a glass that the learned potential PET-MAD-S 1.6 quenched from the melt, and that r²SCAN+rVV10 relaxed to zero stress. Its lower part is held, and the cut bonds there are capped with H or OH. That potential chose which silanols to condense, and annealed the top, and r²SCAN+rVV10 then chose among several forms. This is one patch of 1.5 nm² of one glass, whose sites differ from each other and from other patches'. It has strained small rings, and hollows about 5 Å deep. Its two silanols are a vicinal pair, with no hydrogen bond. One top Si is strongly flattened, and may be unusually reactive. A search found a rearranged form of the unmodified surface that r²SCAN+rVV10 puts 2.41 eV a cell lower, which wasn't used. Its lattice is r²SCAN+rVV10's, from our DFT code. Its free atoms were relaxed in r²SCAN in VASP, to a largest force of 0.04 eV/Å.", "threshold_in_r²SCAN": {"eV": 19.4, "between_eV": [19.23, 20.29], "found": "where the spare energy vanishes, by interpolation", "the_Si_leaves_just_above_it_as": "SiO₂(OH)"}, "the_kicked_atoms": {"about": "In r²SCAN, before the kick. Bonds are judged by distance, up to 1.25 times the covalent radii's sum, but none is counted between a compound's cations, and only one for an H on a non-metal. Bader's charges scatter by about 0.1 e between like atoms.", "kicked_mass_Da": 45.1, "depth_of_the_Si_under_the_highest_atom_Å": 1.05, "bonds_to_the_rest_Å": {"Si–O": [1.63, 1.65, 1.66]}, "bonds_within_the_group_Å": {"Si–O": [1.62], "O–H": [0.96]}, "Bader_charges_e": {"the_kicked_Si": 3.21, "the_whole_group": 2.42, "mean_of_the_atoms_that_hold_it": {"O": -1.62}}, "the_slab's_gap_on_these_k_points_eV": 5.82}, "frozen_removal_energy": {"about": "The energy to take the kicked atoms far away with every atom frozen, theirs and the slab's, as single points on the r²SCAN structure. The slab and the free atoms are each neutral, and each the lowest that a few starting spins led to. The other methods start from r²SCAN's electronic states, and only rVV10 has long-range dispersion. Nothing relaxes, so it's more than a desorption energy.", "eV": {"r²SCAN": 15.08, "r²SCAN+rVV10": 15.24, "PBEsol": 15.35, "RPBE": 13.76, "HSE06": 14.97}, "the_methods": "agree that it costs energy", "spread_eV": 1.58, "spread_%_of_r²SCAN's": 10.5, "moments_in_r²SCAN_μB": {"free Si(OH)": 1, "the slab that is left": 3.0}}, "trials_in_r²SCAN": [{"kick_eV": 19.23, "outcome": "SiO₂(OH) comes clear, but would fall back", "after_fs": 220, "steps_calculated": 243, "highest_rise_of_the_group's_centre_Å": 4.25, "kinetic_energy_along_the_normal_eV": 0.16, "binding_that_remains_eV": 0.24, "spare_eV": -0.13, "gained_by_changes_of_spin_state_eV": 0.06, "drift_of_the_total_energy_%_of_the_kick": 1.5}, {"kick_eV": 20.29, "outcome": "SiO₂(OH) leaves", "after_fs": 161, "steps_calculated": 133, "highest_rise_of_the_group's_centre_Å": 4.24, "kinetic_energy_along_the_normal_eV": 1.28, "binding_that_remains_eV": 0.54, "spare_eV": 0.66, "gained_by_changes_of_spin_state_eV": 0.01, "drift_of_the_total_energy_%_of_the_kick": 1.1}, {"kick_eV": 21.41, "outcome": "SiO₂(OH) leaves", "after_fs": 100, "steps_calculated": 89, "highest_rise_of_the_group's_centre_Å": 3.83, "kinetic_energy_along_the_normal_eV": 2.1, "binding_that_remains_eV": 0.71, "spare_eV": 1.2, "gained_by_changes_of_spin_state_eV": 0.06, "drift_of_the_total_energy_%_of_the_kick": 1.8}], "the_slowest_flight_that_left": {"about": "In r²SCAN, after the kick of 20.29 eV. The rise, the kinetic energy and the pull are along the normal, for the centre of mass of the kicked atoms with any ligands that hung on them, less any that have broken away. Their moment is that within the PAW spheres, which hold only part of it.", "columns": ["fs", "rise_Å", "kinetic_energy_eV", "the_cell's_potential_energy_eV", "pull_back_eV_per_Å", "moment_μB"], "rows": [[5.77, 0.53, 18.07, 2.19, 6.34, 0.0], [11.57, 1.01, 14.5, 5.11, 8.19, 0.0], [18.46, 1.51, 10.2, 7.82, 8.71, 0.0], [27.92, 2.05, 5.5, 9.93, 8.58, 0.0], [39.55, 2.51, 2.64, 11.23, 2.5, 0.0], [57.46, 3.0, 0.79, 11.68, 4.88, 0.0], [90.88, 3.51, 0.97, 13.44, -0.59, 0.01], [126.61, 4.0, 0.21, 14.57, 1.83, 0.03]], "hardest_pull_eV_per_Å": 8.76, "at_a_rise_of_Å": 1.76, "as_SiO₂(OH)_comes_clear": {"angle_from_the_normal_deg": 39, "kinetic_energy_of_its_sideways_motion_eV": 0.82, "kinetic_energy_of_its_rotation_and_vibration_eV": 2.0, "kinetic_energy_of_the_slab_eV": 2.06, "largest_move_of_an_atom_of_the_slab_Å": 1.86}}, "tests_of_the_method": {"The frozen removal energy in r²SCAN on a shifted 2×2 mesh": {"eV": 15.08, "difference_eV": 0.0, "difference_%": 0.0}}, "structure": {"about": "In Å, with atoms counted from 0.", "cell": [[12.048, 0.0, 0.0], [-0.184, 12.041, 0.0], [0.0, 0.0, 24.0]], "symbols": ["O", "Si", "Si", "Si", "O", "Si", "O", "O", "O", "O", "O", "O", "O", "O", "O", "O", "Si", "Si", "Si", "Si", "Si", "Si", "O", "Si", "O", "O", "O", "O", "O", "O", "O", "O", "O", "Si", "O", "O", "Si", "O", "O", "O", "Si", "O", "Si", "O", "Si", "Si", "Si", "Si", "O", "O", "O", "Si", "O", "O", "O", "O", "Si", "O", "O", "O", "O", "Si", "O", "O", "O", "O", "Si", "O", "Si", "O", "Si", "Si", "O", "Si", "Si", "O", "O", "O", "Si", "O", "H", "H", "O", "O", "H", "H", "H", "H", "O", "O", "O", "H", "O", "O", "H"], "positions": [[8.161, 3.645, 3.092], [6.606, 3.958, 3.436], [6.571, 8.685, 3.449], [0.771, 0.764, 3.654], [7.192, 10.182, 3.744], [9.444, 3.98, 4.027], [5.076, 8.57, 4.086], [7.549, 7.546, 4.092], [5.941, 2.668, 4.148], [2.237, 0.405, 4.21], [6.488, 5.182, 4.481], [9.145, 0.083, 4.704], [11.695, 0.874, 4.784], [9.067, 5.368, 4.81], [3.884, 10.753, 4.875], [9.703, 2.679, 4.951], [7.654, 6.183, 4.968], [7.948, 10.878, 5.0], [10.2, 1.178, 5.301], [4.285, 9.267, 5.312], [2.981, 4.301, 5.353], [3.326, 0.06, 5.346], [8.806, 9.659, 5.647], [5.341, 2.506, 5.635], [4.478, 1.148, 5.645], [3.06, 5.893, 5.522], [2.968, 8.441, 5.835], [4.342, 3.707, 6.0], [1.757, 3.649, 6.219], [6.863, 11.426, 6.101], [7.392, 6.408, 6.554], [5.329, 9.28, 6.562], [2.308, 11.819, 6.685], [2.854, 7.044, 6.61], [6.588, 2.622, 6.659], [10.45, 1.071, 6.872], [9.116, 9.522, 7.279], [4.089, 7.128, 7.671], [10.532, 10.149, 7.746], [11.816, 3.142, 7.883], [1.375, 3.319, 7.774], [9.009, 7.994, 7.792], [7.067, 11.617, 7.687], [9.166, 3.236, 7.557], [5.045, 8.425, 7.962], [7.733, 7.007, 8.02], [10.457, 2.289, 7.931], [7.727, 2.515, 7.776], [1.404, 6.793, 7.298], [8.104, 0.935, 7.893], [7.963, 10.34, 8.087], [2.034, 0.289, 8.167], [2.101, 1.929, 8.23], [0.317, 11.904, 8.504], [6.448, 7.872, 8.533], [1.773, 4.62, 8.701], [11.339, 10.755, 9.027], [5.798, 11.903, 8.666], [4.309, 9.39, 9.022], [8.058, 5.908, 9.166], [2.822, 11.631, 9.267], [1.202, 6.161, 8.787], [7.209, 2.984, 9.207], [0.224, 9.561, 9.601], [10.215, 1.587, 9.348], [10.255, 11.327, 10.155], [3.605, 10.432, 10.044], [11.74, 6.1, 9.388], [6.26, 0.069, 10.301], [9.785, 6.133, 11.136], [9.326, 0.519, 10.241], [8.237, 5.697, 10.788], [2.472, 9.554, 10.896], [7.519, 2.656, 10.77], [1.196, 8.574, 10.453], [4.85, 11.165, 10.889], [6.248, 1.572, 10.998], [8.811, 1.755, 11.247], [11.397, 6.34, 10.986], [0.082, 7.775, 11.399], [5.891, 4.253, 2.189], [6.495, 8.504, 2.0], [0.771, 2.226, 2.933], [0.269, 11.59, 2.618], [10.634, 4.226, 3.212], [2.94, 4.14, 3.884], [1.397, 2.37, 2.221], [11.44, 11.547, 2.236], [1.932, 7.304, 9.713], [7.694, 11.702, 10.358], [7.216, 6.64, 11.615], [7.21, 7.588, 11.452], [7.819, 4.178, 11.303], [0.095, 5.248, 11.926], [11.74, 4.381, 12.035]], "held_atoms": [0, 1, 2, 3, 4, 5, 6, 7, 8, 9, 10, 11, 12, 13, 14, 15, 16, 17, 18, 19, 21, 22, 26, 29, 31, 32, 80, 81, 82, 83, 84, 85, 86, 87], "kicked_atoms": [78, 93, 94], "direction_of_the_kick": [0, 0, 1], "moves_of_over_0.2_Å_by_the_end_of_the_trial_at_20.29_eV": {"O 25": [-0.49, -0.1, 0.39], "O 28": [0.06, -0.29, 0.13], "O 34": [-0.14, 0.17, 0.11], "O 37": [0.21, -0.02, -0.11], "O 38": [0.05, -0.06, 0.21], "Si 44": [0.2, -0.03, -0.06], "O 48": [0.28, 0.46, 0.56], "O 52": [-0.12, -0.02, 0.3], "O 53": [0.26, -0.3, 0.2], "O 54": [0.25, 0.2, -0.14], "O 55": [-0.23, 0.02, -0.01], "Si 56": [0.08, -0.08, 0.23], "O 58": [0.44, 0.01, 0.0], "O 59": [-0.29, 0.06, 0.18], "O 60": [0.33, 0.03, -0.13], "Si 61": [-0.38, 0.0, 0.03], "O 62": [0.15, 0.15, 0.06], "O 63": [-0.11, -0.17, 0.41], "O 65": [0.23, 0.09, 0.3], "Si 66": [0.37, 0.06, -0.17], "O 67": [-0.41, 0.11, -0.68], "Si 68": [0.2, 0.02, 0.05], "O 69": [-0.69, 0.03, 4.51], "Si 70": [0.18, 0.07, 0.21], "Si 71": [0.08, -0.35, -0.08], "O 72": [0.33, -0.16, -0.46], "Si 74": [0.26, -0.02, -0.26], "O 77": [0.11, 0.19, 0.02], "Si 78": [-1.21, 1.0, 4.82], "O 79": [-0.95, -0.17, 5.69], "O 88": [-0.54, -0.33, 0.61], "O 89": [0.19, 0.06, 0.14], "O 90": [1.46, -0.27, 0.3], "H 91": [0.76, -1.26, 1.14], "O 92": [-0.38, 0.01, 0.17], "O 93": [-2.37, 3.53, 3.3], "H 94": [-2.77, 4.79, 2.84]}}, "run_times": ["r²SCAN relaxation in VASP (95 atoms): 670 s on 16 vCPUs (AMD EPYC).", "single point in VASP (r²SCAN), 7 runs (90 to 95 atoms): 152 to 1,239 s each on 16 vCPUs (AMD EPYC, Intel Xeon).", "single points of a free atom or molecule in VASP, in several spin states (r²SCAN), 4 runs (3 to 5 atoms): 70 to 121 s each on 16 vCPUs (Intel Xeon).", "a leg of a r²SCAN trajectory in VASP, 18 runs (95 atoms): 1,099 to 5,160 s each on 16 vCPUs (AMD EPYC, Intel Xeon).", "single points in VASP (r²SCAN, r²SCAN+rVV10, PBEsol, RPBE), 2 runs (92 to 95 atoms): 198 to 438 s each on 16 vCPUs (AMD EPYC).", "single points of a free atom or molecule in VASP, in several spin states (r²SCAN, r²SCAN+rVV10, PBEsol, RPBE) (3 atoms): 70 s on 16 vCPUs (AMD EPYC).", "r²SCAN single point in VASP, with Bader's charges by critic2 (95 atoms): 129 s on 16 vCPUs (AMD EPYC).", "single points in VASP (r²SCAN, HSE06), 2 runs (92 to 95 atoms): 364 to 879 s each on 16 vCPUs (AMD EPYC).", "single points of a free atom or molecule in VASP, in several spin states (r²SCAN, HSE06) (3 atoms): 61 s on 16 vCPUs (Intel Xeon)."]}